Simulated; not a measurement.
{"formula": "YAuGa", "space_group": "C2/m", "property": "optical response and colour of a metal", "method": {"name": "r²SCAN", "program": "dft", "known_error": "In our tests on 21 metals, its reflectance near 633 nm missed the measured one by 4 percentage points in the median, but by 19 to 28 in copper, TiN and AuAl₂, and in an earlier test by 38 in VN."}, "notes": ["The spectrum is that of independent particles, without local fields or spin–orbit coupling. The free electrons' damping isn't calculated, but taken as 0.1 eV. The transitions between bands are smeared by 0.1 eV, and their lifetimes, which would smooth peaks and dips, are left out.", "A reflectance is a flat surface's at normal incidence, and the colour is that of its mirror reflection in daylight. They and ε are means over polarisations. The film is free-standing and has that mean ε, and the sunlight is AM1.5G. The sphere is far smaller than the wavelength, and a value for a range is a mean over photon energy. The dip is the lowest clear local minimum from 390 to 750 nm, and its place is only rough.", "r²SCAN puts the filled d bands of Au too high, so any transitions from them begin too low, in a true metal by some tenths of an eV.", "The lowest plasmon is taken as the first energy at which ε₁ rises through zero with an ε₂ under 2, or under 5 if that zero is sharp. The strongest peak of energy loss can lie far higher. Over 8 eV ε₁ often grazes zero, so the plasmon can be many eV wide, and another zero could have counted. Its energy hasn't been tested against measurement."], "caution": "The crystal's structure or ground state is in some doubt; see the notes after the results.", "structure": {"cell": {"a": 10.456, "b": 4.459, "c": 7.13, "beta": 131.86}, "sites": [["Y", "4i", 0.0371, 0, 0.297], ["Au", "4i", 0.3229, 0, 0.2831], ["Ga", "4i", 0.3422, 0, 0.8945]], "relaxed_in": "r²SCAN", "starting_structure": "a calculated one from the Materials Project"}, "values": {"unscreened_plasma_energy_of_free_electrons_eV": 4.22, "least_unscreened_plasma_energy_over_polarisations_eV": 3.73, "polarisation_of_plasmon_and_onset": "in the direction in which the crystal conducts best", "lowest_plasmon_eV": 13.1, "interband_onset_eV": null, "reflectance_percent": {"450 nm": 43, "550 nm": 49, "633 nm": 55, "650 nm": 56}, "permittivity_at_633_nm": {"ε1": -3.7, "ε2": 16}, "dip_in_reflectance": {"wavelength_nm": 400, "reflectance_percent": 38}, "interband_ε2": {"0.5 eV": 24, "0.75 eV": 37, "1 eV": 37, "1.25 eV": 27, "1.5 eV": 24, "2 eV": 15, "3 eV": 8.9, "5 eV": 9.7}, "plasmonic_quality_−ε1/ε2_at_633_nm": 0.23, "colour_CIELAB": {"L*": 76, "a*": 2, "b*": 8, "C*": 8}, "sunlight_absorbed_by_an_opaque_piece_percent": 44, "daylight_through_a_10_nm_film_percent": 33, "width_of_hyperbolic_range_eV": 0.0, "absorption_of_a_small_sphere_in_water_um2_per_um3": {"400 to 700 nm": 21, "700 to 1350 nm": 5.5}, "mean_interband_ε2_from_800_to_2500_nm": 31}, "ground_state": {"method": "r²SCAN", "program": "dft", "energy_above_hull_meV_per_atom": 31, "magnetic_order": "none"}, "notes_on_the_results": {"notes": ["The free electrons' plasma energy is 4.22 eV (4.6 along b, 4.3 along a and 3.7 perpendicular to the ab plane). The plasmon is given for light polarised in the direction in which the crystal conducts best. That polarisation's ε₁ first rises through zero at 2.20 eV, but with an ε₂ of 8.9 that is too damped to count as a plasmon. The lowest zero that is sharp, or has little loss, is the plasmon at 13.10 eV.", "Up to 8 eV, the mean ε₂ of the transitions between bands has local peaks of 39 at 0.9 eV and 12 at 4.0 eV. For light polarised in the direction in which the crystal conducts best, the ε₂ of the transitions between bands is already over 1 at 0.3 eV, the lowest energy that is looked at, so no onset is given. A clear window, in which it stays under 1 just above the plasmon, is looked for only where the plasmon lies under 5 eV.", "At 633 nm, by axis, ε is −7.7 + 16i at 14° from c, −2.5 + 11i along b and −0.86 + 21i at 56° from a. Depending on the polarisation, the reflectance runs from 49 to 61%, a contrast of 12 points.", "The absorption of a small sphere of it in water has no strong, clear peak between 0.5 and 5 eV, but rises to 53 μm² per μm³ by 5 eV. The sphere's plasmon needs ε₁ near −3.5 and a small ε₂.", "From 0.56 eV to 1.90 eV, ε₁ is negative for one polarisation and positive for another, and that is the widest of several such stretches. But to count as hyperbolic it has to be larger in size than ε₂ in both, and no such range is 0.05 eV wide. Within that stretch it comes nearest at 1.32 eV, where ε is −8.9 + 25i along b and 8.3 + 29i at 24° from c.", "The remaining notes are on the crystal's structure and ground state.", "The crystal lies 31 meV per atom above another structure of this formula, one built by analogy with a form of CeAgGa, in space group Imm2."]}, "run_times": {"this_property": ["r²SCAN single point with independent-particle optics (6 atoms, 500 k-points, 250-point k-mesh for the optics, 90 bands, k·p interpolation between the k-points): 66 s on 4 vCPUs (AMD EPYC)."]}}